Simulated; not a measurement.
{"formula": "FeGe2", "space_group": "I4/mcm", "property": "relaxed structure and formation energy", "method": {"name": "r²SCAN", "program": "dft", "known_error": "On magnetic metals in our tests, it missed measured formation enthalpies by 0.08 eV per atom and volumes by 2% on average."}, "notes": ["A learned potential took the relaxation's first steps, and DFT finished it. No distortion of lower symmetry was looked for, except any that an order of spins or orbitals brings, so the crystal may be unstable against one.", "The hull is built from a list of measured and predicted phases of these elements, in the same method. Most of those were relaxed by a learned potential and then loosely by DFT, which in a few left the potential's cell as it was.", "In our tests the cohesive energies of 22 transition metals missed by 0.4 eV per atom on average, and a compound carries its elements' errors in proportion.", "The states at the Fermi level are averaged over about 0.1 eV.", "The formation energy is relative to ferromagnetic bcc Fe and diamond Ge.", "r²SCAN puts the magnetic metals Cr, Fe and Co too low in energy beside many of their compounds, so one that has been made can seem unstable, most of all where that element is among its competing phases. In our tests, the formation energies of CoSb, Co₂P, Zr₂Co, HfCo₂, FeGe, FeSi and Cr₃Si lay about 0.1 to 0.2 eV per atom above measured ones, but those of Pt's alloys with Cr or Fe (CrPt₃, FePt, FePt₃ and Fe₃Pt) lay about as far below.", "r²SCAN can give a metal moments that are too large, or that the real one lacks, and can choose the wrong order."], "structure": {"cell": {"a": 5.911, "c": 4.918}, "sites": [["Fe", "4a", 0, 0, 0.25], ["Ge", "8h", 0.1547, 0.6547, 0]], "relaxed_in": "r²SCAN", "before_relaxation": {"source": "a calculated one from the Materials Project", "space_group": "I4/mcm", "cell": {"a": 5.919, "c": 4.903}, "sites": [["Fe", "4a", 0, 0, 0.25], ["Ge", "8h", 0.1549, 0.6549, 0]]}}, "values": {"formation_energy_eV_per_atom": 0.096, "energy_above_hull_meV_per_atom": 130, "cohesive_energy_eV_per_atom": 4.05, "band_gap_eV": 0.0, "states_at_fermi_level_per_eV_per_atom": 0.15, "unenhanced_sommerfeld_coefficient_mJ_per_K2_per_mol_of_atoms": 0.35, "density_g_per_cm3": 7.77, "volume_Å3_per_atom": 14.32, "magnetic_order": "antiferromagnetic", "kind_of_order_is_decided_in_this_method": true, "net_moment_μB_per_formula_unit": 0.0, "dimensions_of_bonding": 3, "is_polar": false, "nearest_neighbours_Å": {"Fe–Fe": 2.46, "Fe–Ge": 2.55}, "neighbours": {"Fe": "2 Fe at 2.46 Å and 8 Ge at 2.55 Å", "Ge": "4 Fe at 2.55 Å and 3 Ge (1 at 2.59 and 2 at 2.93 Å)"}, "lowest_mixture_of_other_formulas": [{"formula": "Ge", "share_of_atoms": 0.556}, {"formula": "Fe3Ge", "space_group": "Pm-3m", "share_of_atoms": 0.444, "formation_energy_eV_per_atom": -0.075, "structure_is_from": "the Materials Project"}], "energy_above_that_mixture_meV_per_atom": 130}, "measured": ["The measured magnetic order is antiferromagnetic, k = (1, 0, 0) (quoted by Su et al., arXiv:2108.06882, 2021).", "The measured ordered moment of its Fe atoms is 1.2 μB (quoted by Su et al., arXiv:2108.06882, 2021).", "The measured Néel temperature is 289 K, to an incommensurate spin-density wave (quoted by Mason et al., arXiv:cond-mat/9610009, 1996).", "The measured direction of the moments is in the basal plane (quoted by Mason et al., arXiv:cond-mat/9610009, 1996).", "The measured top of the magnon band is 400 meV, at the top of the dispersion along c, at 11 K, by inelastic neutron scattering (Mason et al., arXiv:cond-mat/9610009, 1996).", "The measured resistivity is 167 μΩ cm, along c, at room temperature, by AC resistance measurement, on a single crystal (Adams et al., arXiv:cond-mat/9611144, 1996).", "The measured resistivity is 72 μΩ cm, in the basal plane, at room temperature, by AC resistance measurement, on a single crystal (Adams et al., arXiv:cond-mat/9611144, 1996).", "A real order can be non-collinear, or repeat over a longer distance than any of the few arrangements that are calculated.", "An ordered moment that is measured by neutrons includes the orbital part, and in an antiferromagnet is lowered by zero-point fluctuations of the spins, while a calculated one is the spin within a sphere.", "Measured: band gap 0 eV (metallic, no gap).", "Measured: density 7.7 g/cm³ (tetragonal)."], "notes_on_the_results": {"notes": ["Another structure of this formula, one built by analogy with a form of OsGe₂, in space group C2/m, lies 37 meV per atom above the crystal.", "The relaxed crystal is itself among the listed phases, one from the Materials Project, and the Materials Project or the COD lists a sample in its space group.", "Its electrons could fill whole bands, but these overlap the next by at least 0.72 eV."]}, "run_times": {"relaxation_and_ground_state": ["r²SCAN single point, 11 runs: from 6 s (6 atoms, 5×5×5 k-mesh, spin-polarised) to 46 s (12 atoms, 256 k-points, spin-polarised, light settings) on 4 vCPUs, summing to 4.2 min.", "r²SCAN single point, 8 runs (spin-polarised): from 9 s (12 atoms, 256 k-points, light settings) to 32 s (12 atoms, 490 k-points) on 16 vCPUs, summing to 3.1 min.", "r²SCAN relaxation, 4 runs (spin-polarised): from 16 s (6 atoms, 8×8×8 k-mesh, 5 steps) to 1.7 min (12 atoms, 250 k-points, 7 steps) on 16 vCPUs, summing to 3.9 min.", "r²SCAN single point with band energies (12 atoms, 490 k-points, bands at 138 k-points, spin-polarised): 66 s on 16 vCPUs (AMD EPYC).", "Together these used 2.5 vCPU-hours."]}}